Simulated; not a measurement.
{"formula": "NbMo7", "space_group": "P4/mmm", "property": "electron–phonon coupling and superconductivity", "method": {"name": "Harmonic phonons and their coupling to the electrons by linear response in r²SCAN, without spin–orbit coupling, and then the isotropic Eliashberg equations, with an assumed μ* of 0.13, the conventional value (arXiv:cond-mat/9604124), which we take at the phonons' root mean square energy", "program": "dft", "known_error": "In our tests on 39 superconductors it gave 0.3 to 5.5 times the measured transition temperature, and typically 1.3 times, on 20 its λ was typically 1.5 times the value inferred from experiment, and a few metals that hardly superconduct, or don't, got transitions of up to 12 K."}, "notes": ["The mesh of phonons stands for a supercell 13 Å wide. The electrons' smearing of 0.4 eV, with which the phonons were calculated, can hide a weak charge-density wave. For the sums over the Fermi surface, the phonons and their coupling were interpolated onto a much denser mesh.", "A transition temperature of zero means that none was found down to 0.1 K."], "caution": "Some of these results are doubtful; see the notes after them.", "structure": {"cell": {"a": 4.479, "c": 6.34}, "sites": [["Nb", "1a", 0, 0, 0], ["Mo", "1b", 0, 0, 0.5], ["Mo", "1c", 0.5, 0.5, 0], ["Mo", "1d", 0.5, 0.5, 0.5], ["Mo", "4i", 0, 0.5, 0.2526]], "relaxed_in": "r²SCAN", "starting_structure": "a calculated one from the Open Quantum Materials Database"}, "values": {"electron_phonon_coupling_lambda": 0.27, "lambda_by_the_element_that_moves": {"Nb": 0.03, "Mo": 0.24}, "three_lowest_branches_share_of_lambda_percent": 11, "most_strongly_coupled_share_of_the_zone_that_gives_half_of_lambda_percent": 40, "superconducting_temperature_K": 0.0, "superconducting_temperature_at_other_mu_star_K": {"0.10": 0, "0.16": 0}, "superconducting_temperature_anisotropic_K": 0.0, "sommerfeld_coefficient_with_phonon_enhancement_mJ_per_K2_per_mol_of_formula_units": 10, "states_of_both_spins_at_fermi_level_per_eV_per_atom": 0.43, "plasma_energy_eV": 6.7, "root_mean_square_fermi_speed_1e6_m_per_s": 0.8, "coupling_weighted_logarithmic_mean_phonon_energy_meV": 23, "coupling_weighted_root_mean_square_phonon_energy_meV": 25, "lambda_times_mean_square_phonon_energy_meV2": 160, "phonon_energy_below_which_half_of_lambda_lies_meV": 25, "highest_phonon_energy_meV": 34}, "ground_state": {"method": "r²SCAN", "program": "dft", "energy_above_hull_meV_per_atom": 0, "magnetic_order": "none"}, "notes_on_the_results": {"notes": ["With an eighth of the points on the mesh for the Fermi surface, λ comes out within 1%. The full mesh's density of states is within 3% of the converged one. The phonons' own mesh wasn't refined. At q = (0.5, 0, 0), q = (0.5, 0, 0.5), q = (0.5, 0.5, 0) and q = (0.5, 0.5, 0.5) in the reciprocal axes of the cell that is given, where a distortion would double the primitive cell, the phonons are merely interpolated, so an instability there could be missed."]}, "run_times": {"this_property": ["r²SCAN single point, 2 runs (8 atoms): 8 s (72 k-points) and 21 s (720 k-points) on 4 vCPUs (Intel Xeon).", "r²SCAN relaxation (8 atoms, 294 k-points, 4 steps): 20 s on 4 vCPUs (Intel Xeon).", "r²SCAN relaxation (8 atoms, 720 k-points, 5 steps): 18 s on 16 vCPUs (Intel Xeon).", "r²SCAN DFPT electron–phonon coupling with its ground state, Boltzmann resistivity and Eliashberg equations (8 atoms, 486 k-points, 18-point q-mesh, 9,216-point fine k- and q-mesh): 9.0 min on 60 vCPUs (Intel Xeon).", "Together these used 9.1 vCPU-hours."]}}